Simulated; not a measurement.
{"formula": "CsRbSiTe2Se", "space_group": "C2/m", "property": "electric field gradients and quadrupole couplings", "method": {"name": "r²SCAN+rVV10", "program": "dft", "known_error": "In our tests on 74 crystals, 83 quadrupole couplings of various elements lay typically 10% from the measured ones, and within 25% four times in five, though small ones can be far off."}, "notes": ["The gradients are for atoms at rest. Vzz is the tensor's principal value of largest size. A coupling is the size of eQVzz/h, for the isotope's tabulated quadrupole moment Q (Stone, IAEA, INDC(NDS)-0833, 2021). A site's number counts its element's sites in the structure's order.", "Spin–orbit coupling is left out, which can move the gradients at and beside Te. In our tests it moved some heavy elements' by next to nothing, and Bi's in Bi₂Se₃ by over half.", "The remaining notes are on the crystal's structure and ground state.", "The gap in r²SCAN+rVV10 is typically 20 to 30% too narrow, by our tests.", "With spin–orbit coupling a gap in r²SCAN+rVV10 is usually too narrow, so it needn't be nearer the real one than the gap without."], "structure": {"cell": {"a": 14.85, "b": 7.48, "c": 10.822, "beta": 127.56}, "sites": [["Cs", "4i", 0.2175, 0, 0.8313], ["Rb", "4i", 0.4167, 0, 0.6499], ["Si", "4i", 0.1117, 0, 0.1768], ["Te", "4i", 0.1045, 0, 0.3971], ["Te", "4i", 0.303, 0, 0.246], ["Se", "4g", 0, 0.2326, 0]], "relaxed_in": "r²SCAN+rVV10", "starting_structure": "a calculated one from the Open Quantum Materials Database"}, "values": {"sites": {"Cs": {"Vzz_1e21_V_per_m2": 4.96, "asymmetry": 0.77, "isotope": "133Cs", "quadrupole_coupling_size_MHz": 0.412, "highest_NQR_line_MHz": 0.083}, "Rb": {"Vzz_1e21_V_per_m2": 2.53, "asymmetry": 0.52, "Vzz_axis": "at 37° to its shortest bond (to Te)", "isotope": "87Rb", "quadrupole_coupling_size_MHz": 8.17, "highest_NQR_line_MHz": 4.26}, "Si": {"Vzz_1e21_V_per_m2": -2.78, "asymmetry": 0.71}, "Te1": {"Vzz_1e21_V_per_m2": 54.1, "asymmetry": 0.12}, "Te2": {"Vzz_1e21_V_per_m2": 52.7, "asymmetry": 0.1}, "Se": {"Vzz_1e21_V_per_m2": -30.6, "asymmetry": 0.45}}}, "ground_state": {"method": "r²SCAN+rVV10", "program": "dft", "energy_above_hull_meV_per_atom": 6, "magnetic_order": "none"}, "run_times": {"this_property": ["r²SCAN+rVV10 single point with electric field gradients (12 atoms, 96 k-points): 26 s on 16 vCPUs (Intel Xeon)."]}}